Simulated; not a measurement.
{"property": "capture of carriers at a defect's level", "host": "α-quartz SiO₂", "formula": "SiO2", "space_group": "P3_221", "defect": "C on a site of Si next to Hf on a site of Si", "symbol": "C_Si–Hf_Si", "level": "(0/-1)", "method": "Every value is calculated by DFT, and not measured, in our plane-wave PAW DFT code. Each is under its method's name: the screened hybrid HSE06; DD-r²SCAN, which is r²SCAN with a share of 1/ε∞ = 0.417 of unscreened exact exchange; the middle-range hybrid HISS; or plain r²SCAN, whose gap is too narrow. The cell has 144 sites, on r²SCAN's lattice, with one mean-value k-point and smooth cutoffs centred on 510 eV (HSE06 and HISS) and 540 eV (DD-r²SCAN and r²SCAN). Each charge's start came from a search of many sites, shapes and spins in r²SCAN and HSE06, on an earlier build. HSE06 relaxed those starts. To find two states that a downhill path joins, one charge's structure is then given the other charge and relaxed. Each method relaxed both states at those spins, and followed each along the line through the minima, with closed shells kept unpolarised. Lower electronic states were searched for at both minima's structures, and not at the other points. The points take a looser SCF tolerance than the default, which moved a test's energy by under 0.2 meV. Where the carrier leaves its orbital on the defect, the difference of the two curves is extended as a straight line. Levels have Kumagai and Oba's correction (Phys. Rev. B 89, 195205), and count from that method's own band edges. The ions beyond the cell are added, as a second vibration that a point charge displaces, to the relaxation energies, Huang–Rhys factors, light, barriers and cross-sections. Cross-sections follow Alkauskas, Yan and Van de Walle (Phys. Rev. B 90, 075202), on each method's anharmonic curves. All take HSE06's electron–phonon coupling with the bands within 26 meV of the edge, uncorrected for the cell's charge, and a point charge's Sommerfeld factor at HSE06's harmonic mean mass. That analysis is by our own code. There is no spin–orbit coupling, dispersion term, vibrational entropy or narrowing of the gap by vibrations.", "lab_check": {"result": "This kind missed most of the marks that were set before it was compared with measurements. Only its levels passed. The figures are HSE06's, mostly for Si, Ge and GaN, and no gate oxide or silicon nitride was checked.", "levels": "Passed in HSE06 and DD-r²SCAN, and missed in the other two. 55 of 57 were found, and missed by 0.13 eV on average (10% of the gap), and by up to 0.67. DD-r²SCAN's missed by 0.13, HISS's by 0.18 and r²SCAN's by 0.28. Differences within a host missed by 0.14 eV, which is 90% of their mean size, though those over 0.2 eV had the right sign in 93% of pairs. The only three in oxides (Ga₂O₃ and ZnO) were all about 0.4 eV too shallow (34 to 71% of their depth). HSE06's gaps of GaN and AlN are 8% too narrow, and the other hybrids' 5 to 16% too wide. Oxides' gaps may be further off.", "relaxation_energies": "Missed. 20 were too large by 0.17 eV on average (53% of the measured mean), as an offset and not a factor, and the other hybrids' were larger still. In GaN about 0.07 eV of that comes from how the measured ones are defined. Changes within a host were good to 28%, and those over 0.1 eV had the right sign in 96% of pairs. Ten phonon energies were 37% too low, largely as they leave out the ions beyond the cell.", "light": "Missed. All 16 energies were too low, by 0.45 eV on average (17%; DD-r²SCAN's missed by 12% and HISS's by 11%) and by up to 1.3 in ZnO, though changes over 0.2 eV within a host all had the right sign. Ten widths in GaN were within 11% on average, but their order was unreliable.", "cross_sections": "Missed badly. 30 of 44 got a value. The 16 that release under three times their relaxation energy were off by a median factor of 10, and by up to 10⁵. The other 14 were off by a median factor of about 6,000, and by up to 10¹⁰ or more, nearly all too low, as were all 7 at attractive centres.", "barriers": "Missed. The cross-sections' own had a value for only 11, which missed by 0.02 eV on average, or as much as their size. Of the 16 classical barriers on the curves, 8 were under 0.1 eV, and the rest were 0.12 to 2.3 eV. So a high barrier or a small cross-section here doesn't show that the real capture is slow."}, "known_error": "A random sample, of 69 levels of 25 defects, was repeated in HSE06 in a cell about twice as large, at one k-point. In gaps over 2 eV the levels moved by 0.3% of the gap on average, the relaxation energies by 1.5% of their mean and the barriers by 5% of theirs. In narrower gaps those were 1.3%, 7% and 27%, the last mostly in a few cases. Cross-sections typically moved under twofold, but at worst by over 10⁵ (in Ge). By the later, fuller set of those repeats, about one in nine distances between the minima, and one in seven Huang–Rhys factors, moved by 10% or more. Searching 26 crossings in all coordinates changed their barriers by about 20% of their mean, and lowered 5 by over 0.1 eV. In a small cell, VASP's HSE06 repeated 172 sums of the two relaxation energies to 0.3% of their mean in the wider gaps, and to 0.5% in the narrower. In one more it ended in another electronic state, and was 55% higher. A barrier that rests on an extended curve is rough. Searching 61 defects again, with three times the random moves, found a lower state at 7 of their 183 stable charges (4%).", "definitions": "Q is the mass-weighted distance along the straight line from the higher charge's minimum (x = 0) to the lower's (x = 1). A charge's relaxation energy is its energy at the other's structure above its own minimum. Its phonon energy is from the cell's curvature along Q about that minimum, and its Huang–Rhys factor counts the phonons in its relaxation. A barrier on the curves is the least classical energy at which the two states meet, with the carrier at its band's edge. Tunnelling or a crossing off the line can make a real activation energy far lower, and a repulsive centre's field adds to it. Marcus's is (released − λ)²/4λ, for the mean relaxation energy λ, where the two are within twofold. A capture is inverted if it releases more than the final charge's relaxation energy. Light's energies are vertical ones, between the level and that band's edge. They're given where they lie in the gap and both charges keep the carrier on the defect, and don't show that it glows. A width is at half height, for a Gaussian. It takes one vibration along the line for all those in the cell, and so is narrower than they would give wherever soft and stiff ones both take part. A cross-section is for direct capture by many phonons alone, into one final structure, and is the coefficient over √(3kT/m), with the density-of-states mass. It leaves out capture through excited or hydrogen-like states, other vibrations, Auger capture and light, so a real one can be far larger. The carrier is taken to be in its band, though many oxides trap holes by themselves. A host's atom between the sites, with an empty site beside it, has sometimes just swung aside by about 1 Å, with its bonds whole. A small v is a vacancy.", "notes_with_values_in_HSE06_unless_they_name_another_method": ["Some of these results are doubtful; see the notes after them."], "band_gap_eV": {"HSE06": 7.82, "DD-r²SCAN": 10.58, "HISS": 8.97, "r²SCAN": 6.61}, "level_above_valence_band_eV": {"HSE06": 7.65, "DD-r²SCAN": 9.37, "HISS": 8.44, "r²SCAN": 6.67}, "distance_between_the_minima_u½Å": {"HSE06": 4.56, "DD-r²SCAN": 4.83, "HISS": 4.76, "r²SCAN": 4.53}, "longest_move_of_an_atom_Å": {"HSE06": 0.43, "DD-r²SCAN": 0.46, "HISS": 0.45, "r²SCAN": 0.43}, "part_of_each_relaxation_energy_from_ions_beyond_the_cell_eV": 0.33, "states": [{"charge": 0, "net_spin_μB": 0, "structure_in_HSE06": "One C lies on a 4-fold site of Si, with 4 O at 1.35 to 1.40 Å. One Hf lies 0.30 Å from a 4-fold site of Si, with 4 O at 1.91 to 1.95 Å. Those two atoms are 3.07 Å apart.", "relaxation_energy_eV": {"HSE06": 1.61, "DD-r²SCAN": 1.71, "HISS": 1.68, "r²SCAN": 1.57}, "phonon_energy_meV": {"HSE06": 23, "DD-r²SCAN": 23, "HISS": 23, "r²SCAN": 23}, "Huang_Rhys_factor": {"HSE06": 58.0, "DD-r²SCAN": 63.0, "HISS": 62.0, "r²SCAN": 57.0}}, {"charge": -1, "net_spin_μB": 1, "structure_in_HSE06": "One C lies on a 4-fold site of Si, with 4 O at 1.32 to 1.41 Å. One Hf lies 0.31 Å from a 4-fold site of Si, with 4 O at 1.98 to 2.03 Å. Those two atoms are 3.02 Å apart.", "relaxation_is_a_rough_one_from_an_extended_curve_in": "HSE06, DD-r²SCAN, HISS and r²SCAN", "relaxation_energy_eV": {"HSE06": 1.62, "DD-r²SCAN": 1.91, "HISS": 1.9, "r²SCAN": 1.38}, "phonon_energy_meV": {"HSE06": 26, "DD-r²SCAN": 27, "HISS": 27, "r²SCAN": 25}, "Huang_Rhys_factor": {"HSE06": 52.0, "DD-r²SCAN": 62.0, "HISS": 62.0, "r²SCAN": 44.0}}], "electron_capture": {"reaction": "C_Si–Hf_Si(0) + e⁻ → C_Si–Hf_Si(-1)", "centre": "neutral", "energy_released_eV": {"HSE06": 0.18, "DD-r²SCAN": 1.21, "HISS": 0.54, "r²SCAN": -0.06}, "barrier_rests_on_an_extended_curve_in": "HSE06, DD-r²SCAN and HISS", "barrier_on_the_curves_eV": {"DD-r²SCAN": 0.07}, "Marcus's_barrier_eV": {"HSE06": 0.32, "DD-r²SCAN": 0.05, "HISS": 0.22, "r²SCAN": 0.4}, "absorbed_light_that_frees_the_carrier_eV": {"HSE06": 1.78, "DD-r²SCAN": 2.92, "HISS": 2.22, "r²SCAN": 1.51}, "direct_multiphonon_cross_section_at_300_K_cm²": {"HSE06": 7.5e-19, "DD-r²SCAN": 2.5e-14, "HISS": 3.5e-17, "r²SCAN": 2.8e-20}, "its_range_among_the_hybrids_in_decades": 4.5, "in_HSE06": {"coupling_eV_per_u½Å": 0.1, "coupling_taken_at": "C_Si–Hf_Si(-1)", "Sommerfeld_factor_at_300_K": 1.0, "coefficient_at_300_K_cm³_per_s": 1.3e-11, "cross_section_cm²": {"150 K": 2e-22, "450 K": 1.8e-17}, "its_activation_energy_near_300_K_eV": 0.24}}, "hole_capture": {"reaction": "C_Si–Hf_Si(-1) + h⁺ → C_Si–Hf_Si(0)", "centre": "attractive", "energy_released_eV": {"HSE06": 7.65, "DD-r²SCAN": 9.37, "HISS": 8.44, "r²SCAN": 6.67}, "barrier_on_the_curves_eV": {"HSE06": "over 2.5", "DD-r²SCAN": "over 2.5", "HISS": "over 2.5", "r²SCAN": "over 2.5"}, "Marcus's_barrier_eV": {"HSE06": "over 2.5", "DD-r²SCAN": "over 2.5", "HISS": "over 2.5", "r²SCAN": "over 2.5"}, "emitted_light_eV": {"HSE06": 6.04, "DD-r²SCAN": 7.66, "HISS": 6.76, "r²SCAN": 5.1}, "its_width_at_0_K_eV": {"HSE06": 0.61, "DD-r²SCAN": 0.61, "HISS": 0.61, "r²SCAN": 0.61}, "doubts_on_the_cross_section": "In HSE06 the capture releases over three times its relaxation energy, where one vibration gives far too little, and other routes usually take over. An attractive centre often captures much faster through its hydrogen-like states.", "direct_multiphonon_cross_section_at_300_K_cm²": {"HSE06": "under 1e-24", "DD-r²SCAN": "under 1e-24", "HISS": "under 1e-24", "r²SCAN": "under 1e-24"}, "in_HSE06": {"coupling_eV_per_u½Å": 0.036, "coupling_taken_at": "C_Si–Hf_Si(-1)", "Sommerfeld_factor_at_300_K": 63.0}}, "agreement_between_methods": {"the_level_lies": {"in the gap's upper half": "HSE06, DD-r²SCAN and HISS", "outside the gap": "r²SCAN"}, "the_lower_barrier_on_the_curves_is": {"the electron's": "HSE06, DD-r²SCAN, HISS and r²SCAN"}, "the_electron's_capture_is": {"not inverted": "HSE06, DD-r²SCAN, HISS and r²SCAN"}, "the_hole's_capture_is": {"inverted": "HSE06, DD-r²SCAN, HISS and r²SCAN"}, "range_of_λ_among_the_hybrids_as_percent_of_its_mean": 11}, "atoms_in_HSE06": {"orbital_that_takes_the_carrier": "By Löwdin's projections at x = 0.5 and one k-point, which can make like atoms differ, it has 67% on Hf1 (mostly d), and 6% on the half of the atoms that is furthest from the defect.", "bonds_and_near_distances_that_change_most_Å_from_0_to_-1": ["O5–Hf1 1.915 → 2.001", "O7–Hf1 1.921 → 2.005", "O1–Hf1 1.954 → 2.031", "O6–Hf1 1.921 → 1.977", "O1–C1 1.351 → 1.317", "O3–Si1 1.643 → 1.620"], "columns": "atom | place at x = 0, in Å from the defect's middle | move to x = 1, in Å | moments at x = 0 and 1, in μB | Bader charges likewise", "nearest_atoms": ["C1 | -0.46 1.15 0.90 | -0.02 -0.11 0.09 | 0.00 0.01 | 2.32 2.31", "Hf1 | 0.46 -1.15 -0.90 | 0.03 0.08 -0.02 | 0.00 0.63 | 2.74 2.25", "O1 | -0.64 0.22 -0.06 | -0.13 -0.24 0.33 | 0.00 0.03 | -1.28 -1.31", "O2 | -1.16 0.79 2.04 | 0.02 0.18 0.18 | 0.00 0.00 | -1.43 -1.43", "O3 | -0.87 2.39 0.43 | 0.05 -0.13 -0.06 | 0.00 0.01 | -1.42 -1.43", "O4 | 0.89 1.23 1.25 | 0.01 -0.09 0.02 | 0.00 0.01 | -1.42 -1.43", "O5 | 1.67 -1.93 0.36 | 0.17 0.19 0.04 | 0.00 0.04 | -1.50 -1.55", "O6 | -0.57 -2.54 -1.74 | -0.13 0.24 -0.18 | 0.00 0.03 | -1.50 -1.55", "O7 | 1.62 -0.54 -2.31 | 0.26 -0.27 -0.04 | 0.00 0.05 | -1.50 -1.57", "Si1 | -1.69 2.92 -0.89 | 0.03 -0.08 0.00 | 0.00 0.01 | 3.34 3.34"]}, "curves_in_HSE06": {"columns": "x | Q in u½Å | the cell's energy in eV above its own minimum, of C_Si–Hf_Si(0) | of C_Si–Hf_Si(-1). Brackets mark a point that the curve leaves out, as one charge's electrons are changing their state there or before it, and a dash one that wasn't obtained.", "points": ["-1.28 | -5.84 | 2.624 | (3.207)", "-0.97 | -4.42 | 1.423 | (2.072)", "-0.66 | -2.99 | 0.620 | (1.310)", "-0.33 | -1.51 | 0.150 | (0.866)", "0.00 | 0.00 | 0.000 | (0.711)", "0.25 | 1.14 | 0.080 | (0.630)", "0.50 | 2.28 | 0.318 | 0.365", "0.75 | 3.42 | 0.713 | 0.102", "1.00 | 4.56 | 1.274 | 0.000", "1.30 | 5.92 | 2.182 | 0.161", "1.57 | 7.16 | 3.260 | 0.611", "1.86 | 8.46 | 4.651 | 1.408", "2.15 | 9.80 | 6.405 | 2.606"]}, "host_crystal": {"primitive_cell_Å": ["4.9192 0.0000 0.0000", "-2.4596 4.2602 0.0000", "0.0000 0.0000 5.4160"], "supercell_matrix": [[-2, 1, 0], [-2, -3, 0], [2, 1, 2]], "nearest_image_Å": 13, "means_over_directions_in_r²SCAN": {"optical_permittivity": 2.4, "static_permittivity": 4.5, "mean_longitudinal_optical_phonon_meV": 124}, "masses_of_one_band_and_valley_in_HSE06": {"electron": {"density_of_states": 0.49, "harmonic_mean": 0.49}, "hole": {"density_of_states": 4.2, "harmonic_mean": 3.0}}}, "notes_on_the_results": {"notes_with_values_in_HSE06_unless_they_name_another_method": ["This C_Si–Hf_Si(-1) lies 0.72 eV above the lowest that was found at that charge, and so is metastable. The level between the two charges' lowest states is at 6.93 eV from the valence band's edge.", "C_Si–Hf_Si(-1) is never the lowest charge (a negative U), by at least 0.16 eV: 0 and -2 are equal at 6.76 eV from the valence band's edge.", "In r²SCAN the level lies outside the gap, so one of the two charges would give up its carrier to a band.", "A level that involves a strongly relaxed state can depend on the cell. "]}, "run_times": ["HSE06 relaxation and search for lower electronic states in our DFT code, 4 runs (144 atoms): 18 to 34 s each on one H100.", "HSE06 in our DFT code: both charges' relaxations, the points of both curves, and the searches for lower electronic states (144 atoms): 127 s on one H100.", "HSE06 relaxation of the perfect supercell, and band edges in the primitive cell, in our DFT code (144 atoms): 15 s on one H200.", "HSE06 electron–phonon couplings with the band edges in our DFT code (144 atoms): 78 s on one H100.", "DD-r²SCAN in our DFT code: both charges' relaxations, the points of both curves, and the searches for lower electronic states (144 atoms): 214 s on one H100.", "DD-r²SCAN relaxation of the perfect supercell, and band edges in the primitive cell, in our DFT code (144 atoms): 14 s on one H200.", "HISS in our DFT code: both charges' relaxations, the points of both curves, and the searches for lower electronic states (144 atoms): 192 s on one H100.", "HISS relaxation of the perfect supercell, and band edges in the primitive cell, in our DFT code (144 atoms): 24 s on one H200.", "r²SCAN in our DFT code: both charges' relaxations, the points of both curves, and the searches for lower electronic states (144 atoms): 582 s on 32 vCPUs (AMD EPYC 9755).", "r²SCAN relaxation of the perfect supercell, and band edges in the primitive cell, in our DFT code (144 atoms): 10 s on 32 vCPUs (AMD EPYC)."]}